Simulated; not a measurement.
{"formula": "YB3O6", "space_group": "Ibam", "property": "large polarons", "method": {"name": "r²SCAN, by Fröhlich's model and Feynman's solution of it, from the band masses, the Born charges and the vibrations at Γ", "program": "dft", "known_error": "In our tests on six simple semiconductors and halides, the electrons' coupling lay within 20% of the value that follows from measurements in five (listed by Devreese, arXiv:cond-mat/0004497) and was half of it in CuCl (whose measured phonon we took from memory), and holes, edges of d or f bands and compounds of Pb, Bi or Po weren't tested."}, "notes": ["Masses are in electron masses, at the polar phonons' energy from each band edge, and α is the Fröhlich coupling. The model leaves out short-range forces, which can trap a carrier whatever its α.", "Here k is in the reciprocal vectors of the cell that is given.", "The remaining notes are on the crystal's structure and ground state.", "The gap in r²SCAN is typically 20 to 30% too narrow, by our tests."], "structure": {"cell": {"a": 6.063, "b": 8.327, "c": 7.759}, "sites": [["Y", "4a", 0, 0, 0.25], ["B", "4b", 0.5, 0, 0.25], ["B", "8j", 0.1199, 0.3142, 0], ["O", "8j", 0.0664, 0.1588, 0], ["O", "16k", 0.1529, 0.3997, 0.1519]], "relaxed_in": "r²SCAN", "starting_structure": "a calculated one from the Alexandria database"}, "values": {"electron_frohlich_coupling": 2.98, "electron_polaron_binding_meV": 244, "electron_polaron_mass_m_e": 2.3, "hole_frohlich_coupling": 5.04, "hole_polaron_binding_meV": 422, "hole_polaron_mass_m_e": null, "mean_longitudinal_polar_phonon_meV": 79}, "ground_state": {"method": "r²SCAN", "program": "dft", "energy_above_hull_meV_per_atom": 0, "magnetic_order": "none"}, "notes_on_the_results": {"notes": ["ε∞ is 3.06 and ε₀ is 8.22, and 1/ε∞ − 1/ε₀, as a mean over directions, is 0.204. The longitudinal polar modes that screen most lie between 34 and 184 meV. One mean stands for them only roughly.", "Electrons, at Γ: the conductivity mass is 1.2, and α uses ⟨√m⟩² = 1.1. Summed over the polar modes, α is 2.98, and with a mean phonon of 78 meV the length √(ħ/2mω) is 6.7 Å. The polaron is bound by 244 meV, and its mass is 2.3.", "Holes, at a point near k = (0, 0.83, 0): the conductivity mass is 2.6, and α uses ⟨√m⟩² = 3.1. Summed over the polar modes, α is 5.04, and with a mean phonon of 78 meV the length √(ħ/2mω) is 4.0 Å. The polaron is bound by 422 meV, and its mass is 14. With the band's anisotropy, the coupling adds to the polaron's mass, to first order, as α = 6.36 would in a round band. By direction and band, the masses run from about 1.2 to 7.0 or more, so one mass stands for them only roughly. The polaron's mass counts as no value, since at so strong a coupling it rises steeply with any error in α, and the carrier may trap itself.", "Each band within 0.12 eV of an edge is calculated out to 0.4 Å⁻¹ from it, and interpolated smoothly between the calculated directions. The conductivity mass is from the carriers' mean squared speed in those bands, by Boltzmann's weights. Their kT is set to two fifths of the phonons' energy, so that a parabolic band's current would be carried at that energy.", "For the coupling and the range of masses, a band is taken as a parabola in each direction, which understates α and the polaron's mass where it flattens further out. Where it doesn't reach the phonons' energy, the parabola is fitted where it comes nearest to that, and is rough. In the coupling, a split-off band counts by its Boltzmann factor at 300 K, or is left out if it's over 0.04 eV away and flat in some direction. A polaron's mass is the conductivity mass times the factor that Feynman's whole solution gives for the ellipsoid that best fits its band."]}, "run_times": {"this_property": ["r²SCAN DFPT Γ-point phonons, permittivity and Born charges with their ground state (20 atoms, 45 k-points, further k-points of its own for the field's response): 20 s on 16 vCPUs (AMD EPYC).", "r²SCAN single point with band energies, 2 runs (20 atoms, 45 k-points): 6 s (bands at 56 k-points) and 8 s (bands at 99 k-points) on 16 vCPUs (AMD EPYC).", "r²SCAN single point with band energies (20 atoms, 45 k-points, bands at 1 k-point): 7 s on 4 vCPUs (AMD EPYC).", "Together these used 9.5 vCPU-minutes."]}}